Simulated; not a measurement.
{"step": "CCHCH2CHC* + O* → CCHCHCHC* + OH*", "face": "Ir(111)", "about": "Part of a network of reactions for the thermal atomic layer deposition of Ir on itself. The slab was cut from the crystal at rev-vdW-DF2's lattice (a = 3.859 Å), and is 11.1 Å thick, with its lowest 67% of atoms held. In rev-vdW-DF2's tests of this slab with Cl, CO and an adatom, a finer k-mesh than the energies' moved an energy of adsorption by up to 0.02 eV (1.0%), a wider cell (where the site was the same) by 0.05 eV (2.3%), and more held layers by 0.06 eV (2.9%), where the percentages are of those energies' mean size.", "method": "Plane-wave PAW DFT in our DFT code. rev-vdW-DF2 made the structures and vibrations, from starts that learned potentials proposed, and r²SCAN+rVV10, optB88-vdW and RPBE are single points on those structures. optB88-vdW is close kin to rev-vdW-DF2, so their agreement shows little, and RPBE has no dispersion, so it binds large fragments too weakly. A star marks what is adsorbed. Each fragment is alone in its cell on a clean face, where a film that grows is crowded and rough. Energies are electronic, with no zero-point energy unless they say so. The slab is Ir96, with its lowest 64 atoms held, in a cell of 1.03 nm² by 27.5 Å, with a dipole correction. Its k-mesh is 2×2 shifted for structures and 3×3 shifted for energies, which are extrapolated from a Gaussian smearing of 0.2 eV. Each energy had a search for lower electronic states. rev-vdW-DF2's also tested for a magnet, and the other methods have spin only where it found one. Wavenumbers are with the slab held still, so by the reduced mass the stretch of a bond to one of its atoms is too low, by up to about half where that atom is much the lighter. Reactants and products are each at their lowest found, and apart, from runs that aren't among those timed here. Atoms count as bonded within 1.22 times the sum of their covalent radii plus 0.1 Å, and hollows of different stacking aren't told apart.", "search": "The learned potential PET-MAD began 18 scans and 40 guesses with the bonds half made, and refined the lowest, which it also tried at 24 other places. Another learned potential climbed from 32 copies of the lowest tops. DFT tried 3 of the lowest paths, and a lower one may exist. Moves between sites and conformers are taken to be faster than the step. One calculator jumped between all these structures, which is the likely cause of any warning on its trajectory's energy.", "known_errors": ["Against 15 barriers of small molecules on Ru, Rh, Ir and NiAl, derived from measurements (three are those of functionals that match molecular beams, one of them RPBE), the mean absolute error was 0.41 eV (46% of the mean size) in rev-vdW-DF2, 0.50 (55%) in r²SCAN+rVV10, 0.35 (39%) in optB88-vdW and 0.16 (18%) in RPBE. On average rev-vdW-DF2 put the 7 from the gas 0.56 eV (77%) too low, the 5 splittings on the surface 0.29 eV (31%) too low and the 3 recombinations 0.28 eV (22%) too high. In rev-vdW-DF2, 29 differences between them of over 0.2 eV (0.87 on average) were 58% off, and 86% had the right sign. So rev-vdW-DF2 missed our pass mark (0.2 eV and 25%, with differences under 50% off and 85% right in sign). RPBE met it. Trends between faces are barely tested. No measured case had a halogen, a precursor or a large ligand, or was on Mo or a silicide.", "A random 162 steps were searched again on PET-MAD alone, about three times as hard and from another seed. In rev-vdW-DF2 its top was over 0.1 eV lower (about 14% of a typical barrier) in 24, and that much higher in 11. Only 10 of the lower ones were converged saddles that lead to the products, and those were at most 0.5 eV lower.", "As a test of the program alone, VASP made r²SCAN+rVV10 single points on the same structures for 1099 steps of smaller fragments without spin. Its barriers differed from our DFT code's by a mean 0.004 eV (0.6% of their mean size), and by at most 0.03."], "outcome": "The top is a saddle that was converged on DFT's forces, with a negative curvature along its mode. DFT relaxations from its two sides gave the structures before and after it. Those could stop at 0.05 eV/Å, so either may be a shelf and no true minimum.", "top_above_the_reactants_eV": {"rev-vdW-DF2": 1.28, "r²SCAN+rVV10": 1.44, "optB88-vdW": 1.28, "RPBE": 1.26, "range": "0.18 eV, 14% of their mean size (0.16 eV without RPBE)"}, "reaction_energy_eV": {"rev-vdW-DF2": 0.38, "r²SCAN+rVV10": 0.42, "optB88-vdW": 0.34, "RPBE": 0.34, "range": "0.08 eV, 22% of their mean size (0.08 eV without RPBE)", "signs": "agree"}, "rates": {"about": "By transition-state theory, at kT/h over the highest in free energy of the top and the two sides, with no tunnelling, diffusion or count of equivalent paths. Where two fragments meet, a constant is per site, and is to be multiplied by both coverages. The adsorbate's atoms vibrate harmonically on a rigid slab, with imaginary modes and those under 50 cm⁻¹ raised to that, which understates the entropy of what is loosely bound.", "°C": [200, 300, 400], "forward": {"rev-vdW-DF2_zero_point_change_to_the_top_eV": -0.14, "rev-vdW-DF2_prefactor_over_the_top_at_300_°C_per_s": "1.2e+13", "log10_rate_constant_per_s": {"rev-vdW-DF2": [0.9, 3.1, 4.6], "r²SCAN+rVV10": [-0.8, 1.7, 3.4], "optB88-vdW": [0.9, 3.1, 4.6], "RPBE": [1.1, 3.2, 4.8], "range": [1.9, 1.5, 1.4], "range_without_RPBE": [1.7, 1.4, 1.2]}}, "backward": {"rev-vdW-DF2_zero_point_change_to_the_top_eV": -0.11, "rev-vdW-DF2_prefactor_over_the_top_at_300_°C_per_s": "8.3e+11", "log10_rate_constant_per_s": {"rev-vdW-DF2": [3.5, 4.9, 6.0], "r²SCAN+rVV10": [2.2, 3.9, 5.0], "optB88-vdW": [3.1, 4.6, 5.7], "RPBE": [3.3, 4.8, 5.8], "range": [1.3, 1.0, 1.0], "range_without_RPBE": [1.3, 1.0, 1.0]}}}, "in_rev-vdW-DF2": {"apart": {"CCHCH2CHC*": "C to 3 Ir (×2); C to 1 Ir (×2)", "O*": "O to 3 Ir", "CCHCHCHC*": "C to 3 Ir (×2)", "OH*": "O to 2 Ir"}, "along_the_path": {"before": {"eV_against_the_top_on_the_structures_mesh": -0.27, "parting_C4–H6_Å": 1.1, "forming_H6–O10_Å": 2.19, "bonded": "C to 3 Ir (×2); C to 1 Ir (×2); O to 1 Ir"}, "top": {"eV_against_the_top_on_the_structures_mesh": 0.0, "parting_C4–H6_Å": 1.27, "forming_H6–O10_Å": 1.35, "bonded": "C to 3 Ir (×2); C to 1 Ir (×2); O to 1 Ir"}, "after": {"eV_against_the_top_on_the_structures_mesh": -0.83, "parting_C4–H6_Å": 2.29, "forming_H6–O10_Å": 0.98, "bonded": "C to 3 Ir (×2); O to 1 Ir"}}, "at_the_top": {"bonds_to_the_slab_Å": {"C1–Ir(s)": [2.0, 2.01, 2.09], "C2–Ir(s)": [2.33], "C7–Ir(s)": [2.32], "C9–Ir(s)": [2.0, 2.01, 2.09], "O10–Ir(s)": [1.84]}, "own_bonds_Å": {"C1–C2": 1.42, "C2–C4": 1.47, "C4–H6": 1.27, "C4–C7": 1.48, "C7–C9": 1.42}, "bader_charge_e": -1.1, "bader_charges_e": {"C1": -0.37, "C2": -0.04, "C4": -0.07, "C7": -0.04, "C9": -0.36, "O10": -0.73}, "work_function_eV": {"clean": 5.75, "with_it": 5.06}, "d_band_centre_of_the_bonded_atoms_when_clean_eV": -2.13, "largest_move_of_a_slab_atom_Å": 0.17, "wavenumbers_cm-1": "1008i 151 205 230 275 339 399 401 499 511 531 575 616 761 813 841 849 897 1021 1059 1141 1186 1207 1306 1323 1350 1407 2963 3048 3050", "structure_Å": "C1 0.00 0.00 1.31; C2 -0.83 -0.62 2.28; H3 -1.54 0.02 2.82; C4 -0.61 -1.96 2.84; H5 -0.68 -2.00 3.94; H6 -1.68 -2.58 2.56; C7 0.44 -2.82 2.28; H8 0.63 -3.76 2.81; C9 1.40 -2.41 1.32; O10 -2.75 -3.19 2.01; Ir(s) 1.41 -0.79 0.13; Ir(s) -0.01 1.60 0.10; Ir(s) -1.45 -0.80 0.04; Ir(s) -0.03 -3.25 0.04; Ir(s) 2.77 -3.21 0.10; Ir(s) -2.75 -3.19 0.17"}}, "run_times": ["a search for a fragment's poses with the learned potential PET-MAD (105 atoms): 713 s on 16 vCPUs (AMD EPYC).", "a search for a step's saddles with the learned potential PET-MAD (106 atoms): 1,616 s on 16 vCPUs (AMD EPYC).", "rev-vdW-DF2 search for a saddle and its ends in our DFT code, with the learned potential PET-MAD choosing the steps, 2 runs (106 atoms): 965 to 1,202 s each on 16 vCPUs (AMD EPYC).", "rev-vdW-DF2 relaxation of a slab in our DFT code (96 atoms): 58 s on 16 vCPUs (AMD EPYC).", "rev-vdW-DF2 single point on a slab in our DFT code, with a search for lower electronic states, 3 runs (96 to 106 atoms): 30 to 713 s each on 16 vCPUs (AMD EPYC).", "r²SCAN+rVV10 single point on a slab in our DFT code, with a search for lower electronic states, 2 runs (96 to 106 atoms): 206 to 342 s each on 16 vCPUs (AMD EPYC).", "optB88-vdW single point on a slab in our DFT code, with a search for lower electronic states, 2 runs (96 to 106 atoms): 52 to 96 s each on 16 vCPUs (AMD EPYC).", "RPBE single point on a slab in our DFT code, with a search for lower electronic states, 2 runs (96 to 106 atoms): 39 to 67 s each on 16 vCPUs (AMD EPYC).", "searches for saddles and their ends with a learned potential, and not DFT (106 atoms): 18 s on one shared H100.", "rev-vdW-DF2 force constants of an adsorbate by finite differences in our DFT code, 2 runs (106 atoms): 825 to 1,240 s each on 16 vCPUs (AMD EPYC)."]}